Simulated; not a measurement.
{"material": "amorphous Ga₀.₉Sn₀.₁O₁.₅₅ on 4H-SiC", "family": "amorphous insulators on GaN and silicon carbide", "design": {"channel": "4H-SiC", "host": "Ga", "guest": "Sn", "share": 0.1, "nitrogen": 0}, "what": "one cell of amorphous Ga₀.₉Sn₀.₁O₁.₅₅", "formula": "Ga44Sn5O76", "method": "Quenched from the melt with the learned potential PET-MAD, which also gave the vibrations, and relaxed with its cell in r²SCAN (our DFT code). The gap with vibrations is from one snapshot, so its difference from the gap at rest is noisy. A gap is at Γ. It passes over one filled level for every 20 anions, and up to as many empty ones that are spread over fewer than ten atoms. The optical permittivity is from r²SCAN in VASP.", "check_against_measurements": {"summary": "Barriers for holes were compared with 18 photoemission values from three groups, mostly of simple oxides on GaN. A change of insulator within one group's values was 0.63 eV off, against 1.03 eV for predicting no change, but among the metal oxides alone it was hardly better than predicting no change. Barriers for electrons failed the same check (1.6 eV off, no better than no change), and oxynitrides, the interface's own dipole and the other properties are unchecked.", "properties": {"barrier for holes": {"bar": "missed, with an error in a change of 0.63 eV, where 0.5 was allowed and predicting no change gives 1.03", "least_change_taken_as_resolved": "0.65 eV"}}, "failed": {"barrier for electrons": "an error in a change of 1.63 eV, against a bar of 0.50 and 1.60 for predicting no change"}}, "known_limit": "Against 12 measured cases on GaN and SiC, ten of this method's conduction edges were within about 0.8 eV, as often high as low. MgO's was about 3 eV too low, and that of an oxide of Al and Ti 1.5 eV too high. So a change in the barrier for electrons between insulators was no better than predicting none.", "caveats": ["By our own rule, a cell is partly crystallised if its cations' strongest Bragg peak is over half a perfect crystal's. Glassy ones have 0.15 to 0.4 of it, and some lie between.", "The hybrid's gaps of these glasses can miss those of real films by about 2 eV either way. Silica's is 9.9 eV against a measured 8.9 (Afanas'ev and Stesmans, 2000), and MgO's barriers on GaN are 2.3 eV for holes and 0.1 for electrons, against a measured 1.2 and 2.8 (Supardan and colleagues, 2019)."], "quench_ps": 15.0, "partly_crystallised": false, "density_g_cm3": 5.534, "optical_permittivity_zz": 3.69, "gap_ev": {"r2scan": 2.385, "hse06": 3.51, "dielectric_dependent_pbe0": 4.456, "dielectric_dependent_pbe0_with_vibrations": 4.321}, "cations": {"Ga": {"anions_around": 4.659, "median_bond_angstrom": 1.901}, "Sn": {"anions_around": 6.2, "median_bond_angstrom": 2.097}}, "largest_force_left_ev_angstrom": 0.049, "structure_from_learned_potential": {"lattice_angstrom": [[11.356, 0.0, 0.0], [0.0, 11.356, 0.0], [0.0, 0.0, 11.356]], "sites_fractional": [["O", 0.2864, 0.9728, 0.8952], ["O", 0.6694, 0.409, 0.309], ["O", 0.7357, 0.8033, 0.2797], ["O", 0.0518, 0.8712, 0.8108], ["Ga", 0.9809, 0.908, 0.1758], ["Sn", 0.8806, 0.1978, 0.2107], ["Ga", 0.7187, 0.9533, 0.2164], ["Ga", 0.2125, 0.9862, 0.0416], ["O", 0.4952, 0.6724, 0.8339], ["O", 0.308, 0.7948, 0.7464], ["Ga", 0.3297, 0.0737, 0.5629], ["Ga", 0.8445, 0.6654, 0.0155], ["Sn", 0.4312, 0.0691, 0.2691], ["O", 0.8272, 0.7607, 0.8419], ["O", 0.9995, 0.402, 0.8107], ["O", 0.126, 0.6319, 0.4421], ["O", 0.6356, 0.0904, 0.6827], ["Ga", 0.5966, 0.723, 0.2681], ["Ga", 0.9926, 0.7249, 0.79], ["Ga", 0.974, 0.3664, 0.9671], ["O", 0.3633, 0.2135, 0.8555], ["Ga", 0.1158, 0.8025, 0.3834], ["Ga", 0.8867, 0.8464, 0.5591], ["Ga", 0.6448, 0.2132, 0.3067], ["O", 0.2788, 0.1801, 0.2668], ["Ga", 0.1635, 0.2755, 0.1664], ["Ga", 0.34, 0.3157, 0.3473], ["Ga", 0.6497, 0.4494, 0.6564], ["O", 0.0024, 0.6461, 0.9596], ["O", 0.0181, 0.7463, 0.2137], ["O", 0.6664, 0.2185, 0.9089], ["O", 0.2135, 0.0522, 0.6795], ["O", 0.2154, 0.5876, 0.1399], ["Ga", 0.7623, 0.4513, 0.159], ["O", 0.4858, 0.2289, 0.3468], ["Sn", 0.261, 0.6816, 0.61], ["O", 0.3642, 0.6416, 0.4566], ["O", 0.8646, 0.2058, 0.7292], ["Ga", 0.3458, 0.8118, 0.1571], ["Sn", 0.2534, 0.5695, 0.325], ["O", 0.7484, 0.4174, 0.7788], ["O", 0.0483, 0.9891, 0.051], ["O", 0.8807, 0.5593, 0.402], ["Ga", 0.3804, 0.819, 0.4249], ["Ga", 0.6703, 0.698, 0.8005], ["Ga", 0.6148, 0.1107, 0.0264], ["Ga", 0.9871, 0.1118, 0.6655], ["O", 0.0662, 0.1349, 0.8186], ["Ga", 0.1957, 0.9134, 0.7674], ["O", 0.4152, 0.2045, 0.6262], ["O", 0.2014, 0.3984, 0.2898], ["O", 0.2102, 0.8137, 0.0564], ["O", 0.2256, 0.831, 0.5151], ["O", 0.3466, 0.3521, 0.0945], ["O", 0.6754, 0.9594, 0.0571], ["O", 0.9471, 0.7925, 0.4154], ["O", 0.8666, 0.8259, 0.0656], ["O", 0.7092, 0.1942, 0.152], ["Ga", 0.7818, 0.8907, 0.9433], ["O", 0.6208, 0.6321, 0.4024], ["Ga", 0.2483, 0.4721, 0.0294], ["Ga", 0.7007, 0.3789, 0.925], ["Ga", 0.5511, 0.4858, 0.3933], ["O", 0.6636, 0.6179, 0.6585], ["O", 0.0994, 0.949, 0.3031], ["O", 0.3248, 0.9735, 0.1651], ["O", 0.6244, 0.4086, 0.0695], ["Ga", 0.6303, 0.7182, 0.5373], ["O", 0.4798, 0.1505, 0.1095], ["O", 0.2954, 0.3784, 0.4917], ["O", 0.2091, 0.159, 0.0428], ["O", 0.7931, 0.405, 0.5604], ["O", 0.5209, 0.0418, 0.898], ["O", 0.0515, 0.194, 0.2574], ["Ga", 0.9082, 0.3551, 0.6705], ["O", 0.8118, 0.6073, 0.1684], ["O", 0.2121, 0.3223, 0.7003], ["O", 0.1228, 0.6365, 0.7201], ["Ga", 0.1503, 0.3094, 0.5444], ["Ga", 0.1389, 0.4715, 0.7493], ["O", 0.3724, 0.9935, 0.4228], ["O", 0.8348, 0.4407, 0.0037], ["Ga", 0.3616, 0.2065, 0.0161], ["O", 0.2049, 0.159, 0.4807], ["O", 0.9327, 0.2161, 0.0304], ["O", 0.8685, 0.0164, 0.2266], ["O", 0.6074, 0.0407, 0.299], ["O", 0.3302, 0.532, 0.6703], ["Ga", 0.7429, 0.1323, 0.7925], ["Ga", 0.2195, 0.1821, 0.7855], ["O", 0.616, 0.8567, 0.7917], ["Ga", 0.9857, 0.5915, 0.5244], ["Ga", 0.4812, 0.4554, 0.1292], ["Ga", 0.1048, 0.696, 0.079], ["Ga", 0.5275, 0.663, 0.0039], ["O", 0.2467, 0.4925, 0.8728], ["O", 0.0055, 0.2436, 0.5719], ["O", 0.8372, 0.0266, 0.8784], ["Ga", 0.4834, 0.1305, 0.7607], ["Ga", 0.818, 0.3933, 0.3976], ["O", 0.7932, 0.2205, 0.3756], ["O", 0.5397, 0.4194, 0.5363], ["Ga", 0.1488, 0.0949, 0.3453], ["O", 0.4232, 0.4632, 0.2912], ["O", 0.9254, 0.7019, 0.6324], ["O", 0.2584, 0.7537, 0.2921], ["O", 0.7231, 0.8525, 0.5632], ["O", 0.4709, 0.824, 0.2788], ["Ga", 0.5924, 0.934, 0.6393], ["Ga", 0.3993, 0.3736, 0.6243], ["O", 0.5442, 0.6164, 0.1631], ["O", 0.4364, 0.985, 0.6867], ["O", 0.8858, 0.3759, 0.2381], ["Ga", 0.9777, 0.0861, 0.9434], ["O", 0.1084, 0.3838, 0.0548], ["O", 0.5031, 0.4115, 0.7582], ["Ga", 0.874, 0.6912, 0.2982], ["Ga", 0.4057, 0.5307, 0.8217], ["Sn", 0.4406, 0.8776, 0.8538], ["O", 0.4528, 0.8069, 0.0234], ["O", 0.6857, 0.6455, 0.9584], ["O", 0.422, 0.5346, 0.9965], ["O", 0.0458, 0.4553, 0.593], ["O", 0.9616, 0.979, 0.5911], ["O", 0.5031, 0.8174, 0.5441]]}, "structure_after_r2scan": {"lattice_angstrom": [[11.338, -0.012, -0.099], [-0.012, 11.446, -0.277], [-0.099, -0.277, 11.284]], "sites_fractional": [["O", 0.286, 0.9687, 0.8999], ["O", 0.6729, 0.4108, 0.3076], ["O", 0.7374, 0.8054, 0.2804], ["O", 0.0515, 0.8762, 0.8115], ["Ga", 0.981, 0.9083, 0.1758], ["Sn", 0.8818, 0.1983, 0.208], ["Ga", 0.7205, 0.952, 0.2169], ["Ga", 0.2133, 0.9813, 0.0456], ["O", 0.4918, 0.6751, 0.8354], ["O", 0.3068, 0.7949, 0.744], ["Ga", 0.3259, 0.0725, 0.5655], ["Ga", 0.8437, 0.6681, 0.0155], ["Sn", 0.4335, 0.072, 0.2749], ["O", 0.8253, 0.761, 0.8424], ["O", 0.9961, 0.4041, 0.8056], ["O", 0.1282, 0.634, 0.4429], ["O", 0.6327, 0.086, 0.6851], ["Ga", 0.5984, 0.7247, 0.273], ["Ga", 0.9918, 0.7287, 0.7918], ["Ga", 0.9733, 0.3563, 0.9593], ["O", 0.3621, 0.2126, 0.8591], ["Ga", 0.116, 0.8074, 0.3826], ["Ga", 0.8886, 0.8463, 0.5626], ["Ga", 0.6476, 0.2171, 0.3069], ["O", 0.2807, 0.1811, 0.272], ["Ga", 0.1605, 0.2751, 0.1643], ["Ga", 0.3445, 0.3215, 0.3431], ["Ga", 0.6466, 0.4514, 0.6552], ["O", 0.9997, 0.6496, 0.956], ["O", 0.0197, 0.7468, 0.2126], ["O", 0.6614, 0.2149, 0.9082], ["O", 0.2121, 0.0525, 0.683], ["O", 0.2126, 0.5836, 0.1386], ["Ga", 0.7669, 0.4503, 0.1559], ["O", 0.4904, 0.2341, 0.3494], ["Sn", 0.2576, 0.6795, 0.6054], ["O", 0.3643, 0.6404, 0.4556], ["O", 0.8596, 0.2024, 0.7298], ["Ga", 0.3476, 0.8122, 0.1596], ["Sn", 0.2526, 0.5718, 0.3213], ["O", 0.7433, 0.4096, 0.7755], ["O", 0.0493, 0.9855, 0.052], ["O", 0.8841, 0.5614, 0.4004], ["Ga", 0.3796, 0.8206, 0.4271], ["Ga", 0.6666, 0.6995, 0.803], ["Ga", 0.6137, 0.1103, 0.0284], ["Ga", 0.9867, 0.1153, 0.6645], ["O", 0.0646, 0.1437, 0.8219], ["Ga", 0.1954, 0.9151, 0.7646], ["O", 0.416, 0.2028, 0.6291], ["O", 0.2036, 0.4003, 0.2854], ["O", 0.2123, 0.8091, 0.0565], ["O", 0.2268, 0.8334, 0.5169], ["O", 0.3502, 0.3529, 0.0894], ["O", 0.6759, 0.9608, 0.0562], ["O", 0.9498, 0.7953, 0.4162], ["O", 0.8634, 0.828, 0.0686], ["O", 0.7095, 0.1959, 0.151], ["Ga", 0.7814, 0.892, 0.9439], ["O", 0.6246, 0.6326, 0.402], ["Ga", 0.2482, 0.4661, 0.025], ["Ga", 0.6969, 0.3744, 0.9217], ["Ga", 0.5545, 0.4871, 0.3927], ["O", 0.6609, 0.6171, 0.6594], ["O", 0.0999, 0.9499, 0.3021], ["O", 0.3244, 0.9723, 0.1718], ["O", 0.6251, 0.4092, 0.067], ["Ga", 0.6341, 0.7176, 0.5412], ["O", 0.479, 0.1479, 0.1148], ["O", 0.2947, 0.3696, 0.4913], ["O", 0.2103, 0.1543, 0.0471], ["O", 0.7955, 0.4122, 0.5597], ["O", 0.516, 0.0414, 0.9011], ["O", 0.0532, 0.1955, 0.2564], ["Ga", 0.897, 0.35, 0.6729], ["O", 0.8164, 0.6061, 0.1654], ["O", 0.2119, 0.3226, 0.7012], ["O", 0.1195, 0.6396, 0.718], ["Ga", 0.1472, 0.3075, 0.5441], ["Ga", 0.1352, 0.4749, 0.7442], ["O", 0.3752, 0.9946, 0.4248], ["O", 0.8356, 0.4307, 0.0001], ["Ga", 0.3621, 0.2008, 0.0194], ["O", 0.1962, 0.1532, 0.487], ["O", 0.9346, 0.2111, 0.0289], ["O", 0.8693, 0.0195, 0.2264], ["O", 0.6105, 0.0442, 0.2985], ["O", 0.3247, 0.5322, 0.6672], ["Ga", 0.7439, 0.1266, 0.7953], ["Ga", 0.2173, 0.1878, 0.7856], ["O", 0.6133, 0.8561, 0.7939], ["Ga", 0.9903, 0.5899, 0.5261], ["Ga", 0.4826, 0.4585, 0.1252], ["Ga", 0.1067, 0.6936, 0.0779], ["Ga", 0.5275, 0.664, 0.0055], ["O", 0.24, 0.5017, 0.8721], ["O", 0.0004, 0.2453, 0.5759], ["O", 0.8383, 0.0226, 0.8776], ["Ga", 0.4817, 0.1285, 0.764], ["Ga", 0.8219, 0.3982, 0.3958], ["O", 0.7982, 0.2269, 0.3743], ["O", 0.538, 0.4198, 0.5324], ["Ga", 0.1506, 0.0973, 0.3416], ["O", 0.4256, 0.4656, 0.2887], ["O", 0.9245, 0.7034, 0.631], ["O", 0.2586, 0.7548, 0.2934], ["O", 0.7255, 0.8512, 0.5706], ["O", 0.4712, 0.8221, 0.2831], ["Ga", 0.5883, 0.9318, 0.6421], ["Ga", 0.3993, 0.37, 0.6227], ["O", 0.5472, 0.6171, 0.1627], ["O", 0.4319, 0.9834, 0.6878], ["O", 0.8893, 0.3761, 0.236], ["Ga", 0.9833, 0.0787, 0.9413], ["O", 0.111, 0.3754, 0.0459], ["O", 0.5, 0.417, 0.7568], ["Ga", 0.8778, 0.6916, 0.2986], ["Ga", 0.3992, 0.5354, 0.8202], ["Sn", 0.4394, 0.8761, 0.8574], ["O", 0.4557, 0.809, 0.0279], ["O", 0.6856, 0.644, 0.9572], ["O", 0.4217, 0.5357, 0.9938], ["O", 0.0572, 0.4557, 0.5841], ["O", 0.9663, 0.9785, 0.5911], ["O", 0.5052, 0.8151, 0.5431]]}, "run_times": ["r²SCAN and HSE06 on the channel's crystal in our DFT code (8 atoms): 8 s on 16 vCPUs (Intel Xeon).", "melt, quench and vibrations of the glass with PET-MAD, 6 runs (125 atoms): 1,411 to 2,891 s each on 4 vCPUs (AMD EPYC, Intel Xeon).", "r²SCAN relaxation of the glass in our DFT code, 6 runs (125 atoms): 175 to 700 s each on 16 vCPUs (Intel Xeon).", "levels of the glass in our DFT code, once with HSE06 and twice with dielectric-dependent PBE0, 6 runs (125 atoms): 685 to 1,066 s each on 16 vCPUs (Intel Xeon).", "melt and quench of the insulator on the channel with PET-MAD, 10 runs (292 atoms): 824 to 1,701 s each on 16 vCPUs (AMD EPYC, Intel Xeon).", "r²SCAN relaxation of the stack in our DFT code, 10 runs (388 atoms): 223 to 685 s each on 16 vCPUs (Intel Xeon)."]}